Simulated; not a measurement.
{"formula": "V4GaC2P", "space_group": "P-6m2", "property": "relaxed structure and formation energy", "method": {"name": "r²SCAN", "program": "dft", "known_error": "On alloys and other crystals with few anions or none in our tests, it missed measured formation enthalpies by 0.05 eV per atom and volumes by 1.5% on average. Its competing phases and elements may have used one too. Put on one zero, their energies agreed within 0.13 meV per atom in nine of ten, but about one magnetic run in fifty ended in another state."}, "notes": ["A learned potential took the relaxation's first steps, and DFT finished it. No distortion of lower symmetry was looked for, except any that an order of spins or orbitals brings, so the crystal may be unstable against one.", "The hull is built from a list of measured and predicted phases of these elements, in the same method. Most of those were relaxed by a learned potential and then loosely by DFT, which in a few left the potential's cell as it was.", "In our tests the cohesive energies of 22 transition metals missed by 0.4 eV per atom on average, and a compound carries its elements' errors in proportion.", "The states at the Fermi level are averaged over about 0.1 eV.", "A label such as V1 counts that element's sites, in the structure's order.", "Our list of phases has no other structure of this formula, so none was compared."], "structure": {"cell": {"a": 2.993, "c": 11.777}, "sites": [["V", "2g", 0, 0, 0.3601], ["V", "2h", "1/3", "2/3", 0.1758], ["Ga", "1a", 0, 0, 0], ["C", "2i", "2/3", "1/3", 0.2633], ["P", "1d", "1/3", "2/3", 0.5]], "relaxed_in": "r²SCAN", "before_relaxation": {"source": "a calculated one from the Open Quantum Materials Database", "space_group": "P-6m2", "cell": {"a": 2.999, "c": 11.859}, "sites": [["V", "2g", 0, 0, 0.3591], ["V", "2h", "1/3", "2/3", 0.1756], ["Ga", "1a", 0, 0, 0], ["C", "2i", "2/3", "1/3", 0.263], ["P", "1d", "1/3", "2/3", 0.5]]}}, "values": {"formation_energy_eV_per_atom": -0.687, "energy_above_hull_meV_per_atom": 0, "cohesive_energy_eV_per_atom": 5.7, "band_gap_eV": 0.0, "states_at_fermi_level_per_eV_per_atom": 0.5, "unenhanced_sommerfeld_coefficient_mJ_per_K2_per_mol_of_atoms": 1.18, "density_g_per_cm3": 5.97, "volume_Å3_per_atom": 11.42, "magnetic_order": "none", "dimensions_of_bonding": 3, "is_polar": false, "nearest_neighbours_Å": {"V–C": 2.01, "V–P": 2.39, "V–Ga": 2.7}, "neighbours": {"V1": "3 C at 2.07 Å, 3 P at 2.39 Å and 10 V (3 at 2.77, 6 at 2.99 and 1 at 3.30 Å) [VC₃P₃ octahedron, angles 78 to 94°]", "V2": "3 C at 2.01 Å, 3 Ga at 2.70 Å and 9 V (3 at 2.77 and 6 at 2.99 Å)", "Ga": "6 V at 2.70 Å and 6 Ga at 2.99 Å [anticuboctahedron]", "C": "6 V (3 at 2.01 and 3 at 2.07 Å)", "P": "6 V at 2.39 Å"}, "lowest_mixture_of_other_formulas": [{"formula": "V3GaC2", "space_group": "P6_3/mmc", "share_of_atoms": 0.6, "formation_energy_eV_per_atom": -0.602, "structure_is_from": "OQMD"}, {"formula": "V4CP2", "space_group": "P-62m", "share_of_atoms": 0.35, "formation_energy_eV_per_atom": -0.853, "structure_is_from": "the Materials Project"}, {"formula": "GaP", "space_group": "F-43m", "share_of_atoms": 0.05, "formation_energy_eV_per_atom": -0.526, "structure_is_from": "the Materials Project"}], "energy_above_that_mixture_meV_per_atom": -1}, "notes_on_the_results": {"notes": ["Through its 3 C and 3 P, V1 shares a face with 1 V, edges with 9 V, and corners with 9 V (V–C/P–V 138 to 177°). Through its 3 C, V2 shares edges with 3 V, and corners with 9 V (V–C–V 96 to 177°). That count leaves out Ga.", "The formation energy is relative to bcc V, α-Ga, graphite and black P (measured enthalpies usually start from red P or else from white P, which lies higher).", "No lower state came from starting with parallel or opposed spins."]}, "run_times": {"relaxation_and_ground_state": ["The learned potential PET-OMat, first guess at the structure, which DFT may not use (8 atoms): 11 s on 4 vCPUs (AMD EPYC).", "r²SCAN single point, 10 runs (8 atoms): from 8 s (432 k-points, light settings) to 18 s (1,445 k-points) on 4 vCPUs (AMD EPYC), summing to 2.2 min.", "r²SCAN single point, 2 runs (16 atoms, spin-polarised, light settings): 13 s (216 k-points) and 17 s (288 k-points) on 16 vCPUs (AMD EPYC).", "r²SCAN relaxation (8 atoms, 588 k-points, 5 steps): 24 s on 4 vCPUs (AMD EPYC).", "r²SCAN relaxation (8 atoms, 1,445 k-points, 5 steps): 14 s on 16 vCPUs (AMD EPYC).", "r²SCAN single point with band energies (8 atoms, 676 k-points, bands at 216 k-points): 30 s on 4 vCPUs (AMD EPYC).", "Together these used 25 vCPU-minutes."]}}